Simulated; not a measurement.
{"formula": "Ba2In3Bi2", "space_group": "C2/m", "property": "plasma frequency and Fermi velocity", "method": {"name": "r²SCAN+rVV10", "program": "The DFT code and BoltzTraP2 26.3.1", "known_error": "In our tests on 28 metals, its plasma frequencies missed the measured ones by 13% in the median and were mostly too high, most of all in the magnets Fe and FeSn, at 1.7 and 2.6 times the measured."}, "notes": ["BoltzTraP2 interpolated the bands from 248 irreducible k-points. The sums over the Fermi surface are at 300 K, without spin–orbit coupling. The plasma frequency is Drude's, unscreened. All electrons are taken to have one mean free path λ, which isn't calculated. Correlations that make electrons heavier are left out."], "caution": "The crystal's structure or ground state is in some doubt; see the notes after the results.", "structure": {"cell": {"a": 13.053, "b": 5.013, "c": 7.508, "beta": 94.17}, "sites": [["Ba", "4i", 0.3567, 0, 0.278], ["In", "2a", 0, 0, 0], ["In", "4i", 0.0726, 0, 0.3692], ["Bi", "4i", 0.347, 0, 0.79]], "relaxed_in": "r²SCAN+rVV10", "starting_structure": "a calculated one from the Alexandria database"}, "values": {"plasma_frequency_eV": 2.99, "rms_fermi_velocity_1e5_m_per_s": 5.76, "resistivity_times_mean_free_path_1e-16_ohm_m2": 33.7, "lowest_plasma_frequency_eV": 2.09, "highest_plasma_frequency_eV": 3.69, "resistivity_times_mean_free_path_along_best_axis_1e-16_ohm_m2": 22.8, "resistivity_times_mean_free_path_along_worst_axis_1e-16_ohm_m2": 60.6}, "ground_state": {"method": "r²SCAN+rVV10", "program": "dft", "energy_above_hull_meV_per_atom": 78, "magnetic_order": "none"}, "notes_on_the_results": {"notes": ["The plasma frequency is 3.69 eV along b, 2.96 at 8° from c and 2.09 at 8° from the normal to the bc plane, with a root mean square of 2.99. On their own k-mesh, these sums have 0.36 states per eV and atom at the Fermi level.", "The resistivity times λ is 22.8 × 10⁻¹⁶ Ω m² along b, 34.9 at 10° from c and 60.6 at 10° from the normal to the bc plane, with a harmonic mean of 33.7.", "The remaining notes are on the crystal's structure and ground state.", "The crystal's relaxation moved far from the starting structure."]}, "run_times": {"this_property": ["r²SCAN+rVV10 single point with band energies, 3 runs (7 atoms, 192 k-points): from 10 s (bands at 248 k-points) to 15 s (bands at 320 k-points) on 16 vCPUs (AMD EPYC), summing to 36 s.", "BoltzTraP2, band interpolation and Boltzmann transport, 2 runs (7 atoms, 3 bands): 4 s (86 irreducible k-points) and 4 s (248 irreducible k-points) on 4 vCPUs (AMD EPYC).", "Together these used 10 vCPU-minutes."]}}